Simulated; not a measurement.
{"formula": "Cs2Cu3CoF12", "space_group": "C2/m", "property": "band gap", "method": {"name": "HSE06, without phonons or spin–orbit coupling", "program": "dft", "known_error": "In our tests on 44 magnetic insulators of 3d metals, HSE06 missed the measured gap, mostly an edge of absorption, by 0.7 eV on average, and was usually too wide."}, "notes": ["The least direct gap is taken within one spin.", "HSE06 can hold up moments and open a false gap in a compound that is really a metal, as many with one d electron or a mixed valence are.", "Coordinates of k are in the reciprocal axes of the conventional cell.", "The remaining notes are on the crystal's structure and ground state.", "r²SCAN+U can choose the wrong magnetic order, or give one to a crystal that really has none.", "With a U, an order of the d orbitals can distort a crystal far more than it really does."], "caution": "The crystal's structure or ground state is in some doubt; see the notes after the results.", "structure": {"cell": {"a": 12.333, "b": 7.329, "c": 7.313, "beta": 125.19}, "sites": [["Cs", "4i", 0.3817, 0, 0.6352], ["Cu", "2a", 0, 0, 0], ["Cu", "4e", 0.25, 0.25, 0], ["Co", "2c", 0, 0, 0.5], ["F", "4i", 0.0793, 0, 0.3508], ["F", "4i", 0.3188, 0, 0.0549], ["F", "8j", 0.1219, 0.1974, 0.6908], ["F", "8j", 0.1256, 0.1865, 0.0699]], "relaxed_in": "r²SCAN+U (U = 2.3 eV on Co)", "starting_structure": "a calculated one from the Alexandria database"}, "values": {"band_gap_eV": 0.12, "gap_type": "indirect, but nearly direct", "valence_top_at": "zone-boundary point k = (0.5, 0.5, −0.5)", "conduction_bottom_at": "zone-boundary point k = (0.5, 0.5, 0)", "least_direct_gap_eV": 0.14, "least_direct_gap_at": "zone-boundary point k = (0.5, 0.5, 0)", "sizes_of_the_largest_moments_within_atomic_spheres_μB": {"Co": 3.15, "Cu": 1.14, "F": 0.15}}, "ground_state": {"method": "r²SCAN+U", "program": "dft", "energy_above_hull_meV_per_atom": 0, "band_gap_eV": 0.0, "magnetic_order": "ferrimagnetic", "kind_of_order_is_decided_in_this_method": false}, "notes_on_the_results": {"notes": ["Both edges belong to the majority spin.", "The remaining notes are on the crystal's structure and ground state.", "The crystal's relaxation began in space group R-3m with 18 atoms in the primitive cell, and didn't keep that symmetry.", "The magnetic order is undecided, since the runs disagree on how the lowest states rank.", "The crystal comes out as a metal with its U, which suits insulators: a U favours moments, and an order of charges or orbitals that would open a gap can be missed."]}, "run_times": {"this_property": ["HSE06 single point with band energies, 3 runs (18 atoms, 4×4×4 k-mesh, spin-polarised): from 2.9 min (bands at 7 k-points) to 3.4 min (bands at 3 k-points) on 32 vCPUs (Intel Xeon), summing to 9.6 min.", "PBEsol+U single point, 2 runs (18 atoms, 12 k-points, spin-polarised): 7 s each on 4 vCPUs (AMD EPYC).", "PBEsol+U search for the lowest filling of the orbitals (18 atoms, 12 k-points, spin-polarised, light settings): 25 s on 4 vCPUs (AMD EPYC).", "Together these used 5.1 vCPU-hours."]}}